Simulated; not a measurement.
{"formula": "La4Bi2PTe", "space_group": "P2/m", "property": "Bader charges", "method": {"name": "r²SCAN+rVV10, with Bader's analysis of the density", "program": "our DFT code", "known_error": "In our tests on over 100 crystals, our DFT code's and VASP's mean charges of an element differed by 0.01 e in the median, and by about 0.3 e at most, in perchlorates, where our DFT code's match a calculation with all the electrons."}, "notes": ["A Bader charge is not an oxidation state: in a salt it's usually smaller, and in an alloy it also counts how the atoms share the space.", "Our own script averages the atoms' charges, and gives any maximum of the density on a bond between two like atoms of a non-metal or metalloid to those atoms.", "Electrons between the atoms, as in an electride, count as an atom's unless the density has a maximum there.", "The values leave out spin–orbit coupling."], "structure": {"cell": {"a": 7.866, "b": 4.542, "c": 7.911, "beta": 109.33}, "sites": [["La", "2m", 0.2669, 0, 0.7684], ["La", "2n", 0.2586, 0.5, 0.2383], ["Bi", "1a", 0, 0, 0], ["Bi", "1f", 0, 0.5, 0.5], ["P", "1e", 0.5, 0.5, 0], ["Te", "1g", 0.5, 0, 0.5]], "relaxed_in": "r²SCAN+rVV10", "starting_structure": "a calculated one from the Alexandria database"}, "values": {"mean_charges_e": {"La": 1.58, "Bi": -1.56, "P": -1.82, "Te": -1.37}, "mean_basin_volumes_Å3": {"La": 24.4, "Bi": 45.4, "P": 36.4, "Te": 42.0}}, "ground_state": {"method": "r²SCAN+rVV10", "program": "our DFT code", "energy_above_hull_meV_per_atom": 51, "magnetic_order": "none"}, "run_times": {"this_property": ["Our DFT code, r²SCAN+rVV10 single point with Bader charges (8 atoms, 336 k-points): 19 s on 16 vCPUs (AMD EPYC)."]}}